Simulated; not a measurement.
{"formula": "Ca2P2S6", "space_group": "P2_1/c", "property": "Bader charges", "method": {"name": "r²SCAN, with Bader's analysis of the density", "program": "our DFT code", "known_error": "In our tests on over 100 crystals, our DFT code's and VASP's mean charges of an element differed by 0.01 e in the median, and by about 0.3 e at most, in perchlorates, where our DFT code's match a calculation with all the electrons."}, "notes": ["A Bader charge is not an oxidation state: in a salt it's usually smaller, and in an alloy it also counts how the atoms share the space.", "Our own script averages the atoms' charges, and gives any maximum of the density on a bond between two like atoms of a non-metal or metalloid to those atoms.", "The remaining notes are on the crystal's structure and ground state.", "The gap in r²SCAN is typically 20 to 30% too narrow, by our tests."], "values": {"mean_charges_e": {"Ca": 1.57, "P": 1.35, "S": -0.98}, "mean_basin_volumes_Å3": {"Ca": 13.9, "P": 10.6, "S": 28.8}}, "structure": {"cell": {"a": 6.573, "b": 7.32, "c": 11.134, "beta": 124.06}, "sites": [["Ca", "4e", 0.213, 0.1192, 0.2523], ["P", "4e", 0.1354, 0.6086, 0.066], ["S", "4e", 0.0796, 0.1937, 0.9325], ["S", "4e", 0.2752, 0.6931, 0.9532], ["S", "4e", 0.3833, 0.0069, 0.7592]], "relaxed_in": "r²SCAN", "starting_structure": "a calculated one from the Materials Project"}, "ground_state": {"method": "r²SCAN", "program": "our DFT code", "energy_above_hull_meV_per_atom": 0, "magnetic_order": "none"}, "run_times": {"this_property": ["Our DFT code, r²SCAN single point with Bader charges (20 atoms, 96 k-points): 6 s on 16 vCPUs (AMD EPYC)."]}}